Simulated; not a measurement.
{"material": "amorphous Si₉₅Y₅ oxynitride with 91% N", "family": "silicate glasses and oxynitrides", "design": {"base": "Si", "second": "Y", "second_percent": 5, "third": null, "third_percent": 0, "fourth": null, "fourth_percent": 0, "nitrogen": 91}, "nominal_atomic_percent": {"N": 52.4, "O": 5.18, "Si": 40.3, "Y": 2.12}, "method": "The learned potential PET-MAD-S 1.6 cooled 6 melts of about 99 atoms (starting temperature 3500 to 4000 K) at 77 to 87 K/ps, with its pressure corrected to DFT's, to 45% of their starting temperature, and then to 300 K in a few ps. r²SCAN+rVV10 then relaxed each glass's atoms and volume at 0 K. Springs kept the hot anions from pairing. So fast a quench leaves more disorder than a real glass has, and the composition may really crystallise or unmix. VASP then calculated the cells in r²SCAN+rVV10 at one k-point, without spin. A cell counts as relaxed if no force is over 0.15 eV/Å. A learned potential proposes how the ions follow a strain or a field, and directions in which it slides are pinned. That can leave one cell's modulus a fifth too high. The moduli are Voigt's averages, an upper bound. Neighbours are counted within 1.32 times the cation's usual distance to its three nearest anions, and their means are over the cations. The mean bond length averages each kind of bond's median. The formation energy is from the elements' crystals and molecules, whose runs had their own cutoff and k-meshes, with no correction. The electrons' responses are plain r²SCAN's. The spectrum is VASP's, of independent electrons on a 2×2×2 mesh, with the empty bands raised by HSE06's shift. Tauc's line is fitted where α is 30,000 to 200,000 per cm, and no gap is given where it ends well below the cells' lowest transitions. The index is at 633 nm, from ε∞ in a finite field, with that spectrum's dispersion.", "check_against_measurements": {"summary": "Against measurements on dense films and bulk glasses of oxides and oxynitrides, this method's mean error, and its root-mean-square error in a change, were: density 1% low and 5% (45 cases); Young's modulus 18% low and 21% (29 cases); index 1% high and 3% (34 cases); dielectric constant κ 3% low and 37% (76 cases); Tauc gap 13% low and 23% (31 cases, and 1 with no value). Over amorphous materials of all sorts, they were 1% high and 2% for 50 bond lengths, and 1% high and 13% for 53 coordination numbers. No formation energy or thermal conductivity was compared.", "properties": {"density": {"bar": "met", "least_change_taken_as_resolved": "12%"}, "Young's modulus": {"bar": "missed, with an error in a change of 21% (23% among films), against a bar of 11% and 64% for predicting no change", "least_change_taken_as_resolved": "26%"}, "refractive index": {"bar": "missed, with an error in a change of 4.1% among films, against a bar of 3.5% and 19% for predicting no change", "least_change_taken_as_resolved": "7%"}, "dielectric constant κ": {"bar": "missed, with an error in a change of 37% (45% among films), against a bar of 15% and 90% for predicting no change", "least_change_taken_as_resolved": "45%"}, "Tauc gap": {"bar": "missed, with an error in a change of 23%, against a bar of 9% and 39% for predicting no change", "least_change_taken_as_resolved": "26%"}, "mean bond length": {"bar": "missed, with an error in a change of 2.7% among films, against a bar of 2% and 22% for predicting no change", "least_change_taken_as_resolved": "4%"}, "mean coordination number": {"bar": "missed, with an error in a change of 13% (15% among films), against a bar of 10% and 69% for predicting no change", "least_change_taken_as_resolved": "17%"}}}, "density_g_per_cm3": {"mean": 3.189, "standard_error": 0.033, "cells": 6}, "youngs_modulus_gpa": {"mean": 236.889, "standard_error": 8.825, "cells": 6}, "refractive_index": {"mean": 2.026, "standard_error": 0.016, "cells": 3}, "static_dielectric_constant": {"mean": 9.182, "standard_error": 0.2, "cells": 3}, "tauc_gap_ev": {"mean": 4.256, "standard_error": 0.22, "cells": 3}, "mean_coordination": {"mean": 4.139, "standard_error": 0.026, "cells": 6}, "mean_bond_length_angstrom": {"mean": 1.784, "standard_error": 0.007, "cells": 6}, "formation_energy_ev_per_atom": {"mean": -1.258, "standard_error": 0.009, "cells": 6}, "reuss_lower_bound_on_youngs_modulus_gpa": 228.076, "neighbours": {"N": {"Si": {"number": 2.906, "median_distance_angstrom": 1.742}, "Y": {"number": 0.206, "median_distance_angstrom": 2.404}}, "O": {"Si": {"number": 2.065, "median_distance_angstrom": 1.646}, "Y": {"number": 0.323, "median_distance_angstrom": 2.485}}, "Si": {"N": {"number": 3.77, "median_distance_angstrom": 1.742}, "O": {"number": 0.268, "median_distance_angstrom": 1.646}}, "Y": {"N": {"number": 5.333, "median_distance_angstrom": 2.404}, "O": {"number": 0.833, "median_distance_angstrom": 2.485}}}, "spectrum": {"note": "Near and below the gap it includes the defect states that so fast a quench leaves.", "photon_energy_ev": [3.3, 3.8, 4.3, 4.8, 5.3, 5.8, 6.3, 6.8, 7.3], "epsilon_2": [0.04, 0.031, 0.054, 0.155, 0.488, 0.876, 1.355, 1.947, 2.451]}, "notes_on_the_results": {"remarks": ["Cell 4 gave no response to a field. Its gap in r²SCAN is under 0.25 eV, which is too narrow for a finite field.", "HSE06's highest filled and lowest empty levels at Γ, which may be a defect's, lie 3.92, 4.18, 4.09, 0.13 eV apart in the cells. It puts the six levels on each side of the gap 0.87 eV further apart, on average, than r²SCAN does.", "Tauc's line is fitted to the cells' mean r²SCAN spectrum of independent electrons, raised by that much, where α is 30,000 to 200,000 cm⁻¹. α first reaches 10,000 cm⁻¹ at 4.55 eV and 100,000 cm⁻¹ at 5.75 eV, in the mean spectrum without one cell whose r²SCAN gap is under 1 eV and under half of the widest cell's.", "The cells' own indices are 2.058, 2.011, 2.009, and those cells' mean density is 3.164 g/cm³."]}, "run_times": ["melt and quench on the learned potential PET-MAD-S 1.6 (with VASP's single points, to correct its pressure), 6 runs (97 to 99 atoms): 3,987 to 5,673 s each on 4 vCPUs (AMD EPYC).", "r²SCAN+rVV10 relaxation in VASP, 6 runs (97 to 99 atoms): 184 to 588 s each on 16 vCPUs (AMD EPYC, Intel Xeon).", "r²SCAN response to a field in VASP, 3 runs (99 atoms): 752 to 1,134 s each on 16 vCPUs (AMD EPYC).", "r²SCAN+rVV10 force constants in VASP, 3 runs (99 atoms): 389 to 686 s each on 16 vCPUs (AMD EPYC, Intel Xeon).", "r²SCAN+rVV10 elastic constants in VASP, 6 runs (97 to 99 atoms): 439 to 891 s each on 16 vCPUs (AMD EPYC, Intel Xeon).", "HSE06 levels in VASP, 4 runs (99 atoms): 63 to 328 s each on 16 vCPUs (AMD EPYC).", "r²SCAN optical spectrum in VASP, 4 runs (99 atoms): 218 to 832 s each on 16 vCPUs (AMD EPYC, Intel Xeon).", "r²SCAN response to a field in VASP, with no result: 114 s on 16 vCPUs (AMD EPYC)."]}